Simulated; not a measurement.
{"formula": "Rb2VPoSe2", "space_group": "C2/m", "property": "relaxed structure and formation energy", "method": {"name": "r²SCAN+rVV10", "program": "our DFT code", "known_error": "On compounds with a large volume per atom in our tests, it missed measured formation enthalpies by 0.06 eV per atom and volumes by 1.7% on average."}, "notes": ["DFT took every step of the relaxation. No distortion of lower symmetry was looked for, except any that an order of spins or orbitals brings, so the crystal may be unstable against one.", "The values with spin–orbit coupling rest on a further run, with no atom moved and the spins started along c. All the others leave it out. In our tests on six compounds, our DFT code and VASP differed by 0.01 eV per atom on average in the coupling's effect on the formation energy.", "The hull is built from a list of measured and predicted phases of these elements, in the same method. Most of those were relaxed by a learned potential and then loosely by DFT, which in a few left the potential's cell as it was.", "In our tests the cohesive energies of 22 transition metals missed by 0.4 eV per atom on average, and a compound carries its elements' errors in proportion.", "Without spin–orbit coupling, which lowers free atoms of Tl, Pb, Bi and Po, the cohesive energy is too high.", "The density takes Po's mass number as 209.", "A label such as Rb1 counts that element's sites, in the structure's order.", "Nearly all the compounds of Po from which the hull is built are copies of like elements' compounds, so a missing competing phase is likelier than usual.", "Polonium has no stable isotope, so this crystal is radioactive.", "Its gap is called direct or indirect in the zone of the magnetic cell, which is twice as large as the crystal's primitive cell and folds its bands.", "Without a U, the gap in r²SCAN+rVV10 of a compound with moments on an open d shell can be several times too narrow.", "r²SCAN+rVV10 can choose the wrong magnetic order, or give one to a crystal that really has none."], "caution": "Some of these results are doubtful; see the notes after them.", "structure": {"cell": {"a": 13.989, "b": 7.353, "c": 10.239, "beta": 125.31}, "sites": [["Rb", "4i", 0.0762, 0, 0.3569], ["Rb", "4i", 0.2715, 0, 0.1534], ["V", "4i", 0.395, 0, 0.84], ["Po", "4i", 0.4008, 0, 0.592], ["Se", "4g", 0, 0.2437, 0], ["Se", "4i", 0.2092, 0, 0.7735]], "relaxed_in": "r²SCAN+rVV10", "before_relaxation": {"source": "a guess, made by putting other elements into another crystal's structure, with its cell estimated from like compounds, by learned potentials and a fit to DFT's volumes", "space_group": "P-1", "cell": {"a": 7.456, "b": 7.941, "c": 9.189, "alpha": 74.25, "beta": 67.45, "gamma": 65.09}, "sites": [["Rb", "2i", 0.0857, 0.2167, 0.1353], ["Rb", "2i", 0.2877, 0.596, 0.3286], ["V", "2i", 0.3913, 0.0526, 0.655], ["Po", "2i", 0.3838, 0.8151, 0.9009], ["Se", "2i", 0.2095, 0.3532, 0.7147], ["Se", "2i", 0.2552, 0.9832, 0.4914]]}}, "values": {"formation_energy_eV_per_atom": -1.04, "energy_above_hull_meV_per_atom": 63, "cohesive_energy_eV_per_atom": 3.45, "band_gap_eV": 0.73, "gap_is_direct": true, "least_direct_gap_eV": 0.73, "density_g_per_cm3": 4.55, "volume_Å3_per_atom": 35.81, "magnetic_order": "antiferromagnetic", "kind_of_order_is_decided_in_this_method": true, "net_moment_μB_per_formula_unit": 0.0, "formation_energy_with_spin_orbit_eV_per_atom": -1.019, "band_gap_with_spin_orbit_eV": 0.7, "dimensions_of_bonding": 3, "is_polar": false, "nearest_neighbours_Å": {"V–Se": 2.27, "V–Po": 2.59, "Rb–Se": 3.4}, "neighbours": {"Rb1": "4 Se (1 at 3.40, 1 at 3.53 and 2 at 3.63 Å) [RbSe₄, with angles of 59, 91, 99 and 149°]", "Rb2": "5 Se (1 at 3.46, 2 at 3.63 and 2 at 3.73 Å) and 2 Po at 3.74 and 3.75 Å", "V": "3 Se (1 at 2.27 and 2 at 2.37 Å), 1 Po at 2.59 Å and 1 V at 2.87 Å [VSe₃, with angles of 105 and 111°]", "Po": "1 V at 2.59 Å", "Se1": "2 V at 2.37 Å (75° apart) and 4 Rb at 3.63 Å", "Se2": "1 V at 2.27 Å and 5 Rb at 3.40 to 3.73 Å [SeVRb₅ octahedron, uneven bonds, angles 80 to 100°]"}, "shortest_distances_of_other_pairs_Å": {"Rb–Po": 3.7}, "lowest_mixture_of_other_formulas": [{"formula": "Rb3VSe4", "space_group": "Pnma", "share_of_atoms": 0.444, "formation_energy_eV_per_atom": -1.274, "structure_is_from": "Alexandria"}, {"formula": "RbPo", "space_group": "Pbam", "share_of_atoms": 0.333, "formation_energy_eV_per_atom": -0.9, "structure_is_by_analogy": true}, {"formula": "VSe", "space_group": "P6_3/mmc", "share_of_atoms": 0.222, "formation_energy_eV_per_atom": -1.064, "structure_is_from": "the Materials Project"}], "energy_above_that_mixture_meV_per_atom": 63}, "notes_on_the_results": {"notes": ["The crystal's relaxation began in space group P-1 with 12 atoms in the primitive cell, and ended within 0.03 Å of the higher symmetry of space group C2/m.", "Through its 3 Se, V shares an edge with 1 V. That count leaves out Rb and Po.", "The formation energy is relative to bcc Rb, bcc V, simple cubic Po and trigonal Se.", "No other structure of this formula was found to lie lower.", "Spin–orbit coupling changes the gap by at most a third, and on average narrows the direct gaps by under a third of the least one, so the bands are taken not to be inverted by it. Its band edges weren't searched for again with spin–orbit coupling, so its gap with that may be too wide."]}, "run_times": {"relaxation_and_ground_state": ["Our DFT code, r²SCAN+rVV10 single point, 24 runs: from 31 s (12 atoms, 3×3×3 k-mesh, spin-polarised) to 4.0 min (24 atoms, 60 k-points, spin-polarised, light settings) on 16 vCPUs (Intel Xeon), summing to 37 min.", "Our DFT code, r²SCAN+rVV10 relaxation, 8 runs: from 49 s (12 atoms, 120 k-points, 2 steps) to 46 min (24 atoms, 24 k-points, spin-polarised, 23 steps) on 16 vCPUs (Intel Xeon), summing to 1.7 h.", "Our DFT code, r²SCAN+rVV10 single point with band energies, 3 runs (24 atoms, spin-polarised): from 3.6 min (18 k-points, bands at 12 k-points) to 7.8 min (60 k-points, bands at 105 k-points) on 16 vCPUs, summing to 16 min.", "Our DFT code, r²SCAN+rVV10+SOC single point with band energies (24 atoms, 18 k-points, bands at 12 k-points): 18 min on 16 vCPUs (Intel Xeon).", "Together these used 46 vCPU-hours."]}}